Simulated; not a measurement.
{"formula": "MoFeGa", "space_group": "P-62m", "property": "magnetocrystalline anisotropy and orbital moments", "method": {"name": "r²SCAN with spin–orbit coupling, in the projected form, by second variation, summed by tetrahedra, without the spins' canting", "program": "dft", "known_error": "On 20 ferromagnetic metals in our tests, given their measured structures and orders, it had the measured easy direction for 16 and the anisotropy constant within a factor of two for 10, but another order can reverse its sign. r²SCAN has no unique form for spins that can tilt. On 60 random magnets with small cells, in the DFT code but with smearing, older PAW data and coarser k-meshes, the spin–orbit part in its multicollinear form, which we trust less, differed from the projected form's by a median of 21%, and had the other sign for 6."}, "notes": ["The anisotropy is for 0 K, and includes the dipolar energy. We haven't tested the orbital moments against measurements.", "The remaining notes are on the crystal's structure and ground state.", "r²SCAN puts the magnetic metals Cr, Fe and Co too low in energy beside many of their compounds, so one that has been made can seem unstable, most of all where that element is among its competing phases.", "r²SCAN can give a metal moments that are too large, or that the real one lacks, and can choose the wrong order."], "caution": "The crystal's structure or ground state is in some doubt; see the notes after the results.", "values": {"anisotropy_constant_MJ_per_m3": 0.85, "anisotropy_energy_meV_per_magnetic_atom": 0.22, "easy_axis": "c", "direction_is_clear_of_the_k_point_error": true, "orbital_moments_μB": {"spins along c": {"Fe1": 0.056, "Fe2": 0.072}, "spins along [1 −1 0]": {"Fe1": 0.063, "Fe2": 0.059}}}, "structure": {"cell": {"a": 7.143, "c": 2.785}, "sites": [["Mo", "3f", 0.3575, 0, 0], ["Fe", "1a", 0, 0, 0], ["Fe", "2d", "1/3", "2/3", 0.5], ["Ga", "3g", 0.696, 0, 0.5]], "relaxed_in": "r²SCAN", "starting_structure": "a calculated one from the Alexandria database"}, "ground_state": {"method": "r²SCAN", "program": "dft", "energy_above_hull_meV_per_atom": 186, "magnetic_order": "antiferromagnetic"}, "notes_on_the_results": {"notes": ["In the calculated order, spins are opposed in all of the Fe1–Fe1 pairs at 2.78 Å and in all of the Fe2–Fe2 pairs at 2.78 Å. An element's sites are numbered as they come in the structure. The real crystal's pattern can be another.", "Spin–orbit coupling is added to the collinear state by second variation. In r²SCAN the spin moments within atomic spheres are Mo ±0.23, Fe1 ±2.37, Fe2 ±2.33 μB.", "The easy axis is c. Spins at right angles to it, along [1 −1 0], cost 0.216 meV per magnetic atom more, so K = 0.85 MJ/m³, to within about 0.03 from the k-points and how they are summed.", "In meV per magnetic atom, the energy along [1 −1 0] less that along c is made of +0.266 from spin–orbit coupling in second variation with smearing, −0.017 from removing the smearing and −0.033 from the dipolar fields between the atoms (without a sample's shape). Half the change in each element's spin–orbit energy is Mo +0.146, Fe +0.132, Ga −0.021. That splits what two elements cause together equally between them, and would add up to the first part if second order were exact.", "Orbital moments are means over a site's atoms, projected on orthogonalised (Löwdin) atomic orbitals, in second variation, and positive where parallel to the atom's spin.", "The dipolar part is summed over the spin density of the run without spin–orbit coupling. It leaves out each atom's field on itself, taking an atom to be all the points that lie nearest to it. With touching spheres as the atoms, it would be −0.030 meV per magnetic atom, in place of −0.033.", "In its projected form, r²SCAN sees the spin density only along the direction that is being tested, so a tilt of the spins away from that direction has no exchange field. Symmetry lets the spins cant when they lie along some of these directions. The projected form leaves out the energy of that canting, which can exceed the whole anisotropy, and reverse its sign.", "The finest k-mesh has 1,296 points. The directions' energies are summed on it by tetrahedra, which have no smearing but converge more slowly with the k-mesh. The density, the spin and orbital moments and the elements' shares have a Gaussian smearing of 0.1 eV. The PAW data and the cutoff, of 561 eV, are the defaults of the DFT code.", "The remaining notes are on the crystal's structure and ground state.", "In its magnetic order, a distortion shifts atoms by up to 0.08 Å, which is averaged out in the structure that is given."]}, "run_times": {"this_property": ["r²SCAN single point (18 atoms, 162 k-points, spin-polarised): 34 s on 8 vCPUs (Intel Xeon).", "NumPy and SciPy, dipolar sum over the spin density: 7 s on 8 vCPUs (Intel Xeon).", "r²SCAN single point with force-theorem magnetic anisotropy, continued from the converged state (18 atoms, 162 k-points, 1,296-point k-mesh for the non-self-consistent bands, spin-polarised): 8.2 min on 8 vCPUs (Intel Xeon).", "Together these used 71 vCPU-minutes."]}}